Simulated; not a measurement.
{"material": "amorphous Ta₇₆Lu₁₃Sc₁₁ oxide", "family": "amorphous high-κ oxides", "design": {"base": "Ta", "second": "Lu", "second_percent": 13, "third": "Sc", "third_percent": 11, "fourth": null, "fourth_percent": 0, "nitrogen": 0}, "nominal_atomic_percent": {"Lu": 3.99, "O": 69.33, "Sc": 3.37, "Ta": 23.31}, "method": "One cell of this glass, which learned potentials quenched from the melt and DFT then relaxed. One cell's values scatter about the glass's. Springs kept the hot anions from pairing. So fast a quench leaves more disorder than a real glass has, and the composition may really crystallise or unmix. VASP then calculated the cells in r²SCAN+rVV10 at one k-point, without spin. A cell counts as relaxed if no force is over 0.15 eV/Å. A learned potential proposes how the ions follow a strain or a field, and directions in which it slides are pinned. That can leave one cell's modulus a fifth too high. The moduli are Voigt's averages, an upper bound. Neighbours are counted within 1.32 times the cation's usual distance to its three nearest anions, and their means are over the cations. The mean bond length averages each kind of bond's median. The formation energy is from the elements' crystals and molecules, whose runs had their own cutoff and k-meshes, with no correction. The electrons' responses are plain r²SCAN's. The spectrum is of independent electrons on a finer mesh, with the empty bands raised by HSE06's shift. Tauc's line is fitted where α is 30,000 to 200,000 per cm, and no gap is given where it ends well below the cells' lowest transitions. The index is at 633 nm, from ε∞ in a finite field, with that spectrum's dispersion.", "check_against_measurements": {"summary": "Against measurements on dense films and bulk glasses of oxides and oxynitrides, this method's mean error, and its root-mean-square error in a change, were: density 1% low and 5% (45 cases); Young's modulus 18% low and 21% (29 cases); index 1% high and 3% (34 cases); dielectric constant κ 3% low and 37% (76 cases); Tauc gap 13% low and 23% (31 cases, and 1 with no value). Over amorphous materials of all sorts, they were 1% high and 2% for 50 bond lengths, and 1% high and 13% for 53 coordination numbers. No formation energy or thermal conductivity was compared.", "properties": {"density": {"bar": "met", "least_change_taken_as_resolved": "12%"}, "Young's modulus": {"bar": "missed, with an error in a change of 21% (23% among films), against a bar of 11% and 64% for predicting no change", "least_change_taken_as_resolved": "26%"}, "refractive index": {"bar": "missed, with an error in a change of 4.1% among films, against a bar of 3.5% and 19% for predicting no change", "least_change_taken_as_resolved": "7%"}, "dielectric constant κ": {"bar": "missed, with an error in a change of 37% (45% among films), against a bar of 15% and 90% for predicting no change", "least_change_taken_as_resolved": "57%"}, "Tauc gap": {"bar": "missed, with an error in a change of 23%, against a bar of 9% and 39% for predicting no change", "least_change_taken_as_resolved": "26%"}, "mean bond length": {"bar": "missed, with an error in a change of 2.7% among films, against a bar of 2% and 22% for predicting no change", "least_change_taken_as_resolved": "4%"}, "mean coordination number": {"bar": "missed, with an error in a change of 13% (15% among films), against a bar of 10% and 69% for predicting no change", "least_change_taken_as_resolved": "17%"}}}, "atoms_in_the_cell": {"Lu": 4, "O": 68, "Sc": 3, "Ta": 23}, "density_g_per_cm3": 7.357, "youngs_modulus_gpa": 102.707, "mean_coordination": 5.833, "mean_bond_length_angstrom": 2.033, "formation_energy_ev_per_atom": -3.179, "static_dielectric_constant": 15.335, "refractive_index": 2.043, "tauc_gap_ev": 4.934, "bulk_modulus_gpa": 73.861, "shear_modulus_gpa": 40.492, "electronic_dielectric_constant": 4.018, "hse06_gap_between_levels_at_gamma_ev": 4.717, "failures": [], "structure_from_the_learned_potential": {"cubic_cell_side_angstrom": 11.195, "positions_angstrom": {"Lu": [[4.235, 7.904, 8.567], [1.298, 6.57, 7.347], [1.701, 3.412, 6.329], [8.913, 5.61, 1.358]], "O": [[10.458, 10.821, 8.491], [4.527, 2.617, 0.882], [5.832, 8.942, 1.566], [4.729, 0.273, 1.781], [0.246, 7.958, 6.067], [5.287, 0.773, 6.86], [11.044, 11.01, 0.213], [6.276, 3.988, 7.812], [6.241, 9.045, 8.962], [2.144, 0.614, 1.735], [9.142, 10.546, 2.065], [9.092, 1.304, 4.189], [7.587, 11.144, 8.43], [7.083, 6.698, 5.685], [6.89, 0.288, 3.268], [4.321, 4.809, 10.012], [4.115, 3.299, 6.128], [0.924, 8.676, 0.139], [6.674, 2.177, 10.256], [9.738, 6.281, 4.636], [0.1, 5.063, 2.382], [10.353, 10.713, 5.756], [2.722, 4.849, 7.589], [9.049, 3.77, 9.023], [2.557, 1.941, 4.232], [2.375, 7.156, 9.242], [5.469, 8.909, 6.279], [9.023, 1.839, 6.974], [9.925, 3.738, 0.516], [11.137, 2.297, 2.394], [6.999, 9.036, 3.935], [4.51, 0.32, 10.057], [1.325, 4.97, 11.008], [5.24, 6.203, 7.804], [0.246, 2.265, 8.07], [8.104, 6.603, 8.506], [7.726, 10.341, 6.133], [9.565, 8.789, 4.232], [3.837, 2.451, 8.714], [4.471, 10.717, 4.561], [7.518, 4.514, 0.229], [10.324, 6.657, 0.132], [2.64, 1.159, 6.661], [2.68, 6.766, 0.73], [2.084, 9.713, 5.133], [0.087, 4.784, 7.445], [7.583, 7.339, 11.144], [4.051, 10.062, 7.944], [10.766, 3.317, 5.38], [8.327, 1.724, 1.134], [8.726, 9.446, 10.489], [0.508, 9.598, 2.985], [0.876, 2.287, 10.863], [3.115, 7.637, 6.538], [2.427, 3.485, 1.869], [8.505, 4.618, 6.49], [7.765, 6.697, 2.737], [4.928, 2.093, 3.656], [9.478, 1.359, 10.166], [6.915, 10.852, 0.19], [2.966, 9.272, 1.606], [4.812, 5.965, 1.763], [11.124, 7.207, 9.011], [1.846, 0.191, 9.28], [9.024, 4.075, 3.175], [4.815, 7.996, 10.783], [1.303, 5.232, 5.064], [4.24, 8.171, 3.597]], "Sc": [[9.311, 7.533, 9.838], [8.517, 10.585, 4.09], [3.646, 4.789, 0.646]], "Ta": [[4.398, 4.244, 8.263], [0.607, 3.636, 0.983], [9.315, 2.309, 2.715], [0.19, 9.363, 4.958], [9.071, 11.037, 0.324], [4.181, 1.652, 5.345], [0.162, 1.11, 9.527], [1.031, 6.933, 10.622], [10.873, 4.889, 4.234], [8.132, 7.454, 4.304], [3.39, 1.867, 2.431], [5.633, 10.239, 3.088], [3.387, 0.626, 8.338], [5.526, 1.114, 0.111], [1.292, 10.088, 1.404], [6.162, 10.331, 7.395], [8.321, 3.094, 10.62], [4.179, 7.681, 1.478], [6.625, 8.86, 10.893], [9.114, 0.068, 7.274], [7.067, 5.684, 7.324], [3.781, 8.842, 5.291], [9.848, 3.62, 7.258]]}}, "structure_relaxed_by_dft": {"cubic_cell_side_angstrom": 11.115, "positions_angstrom": {"Lu": [[4.232, 7.766, 8.532], [1.296, 6.474, 7.269], [1.648, 3.295, 6.203], [8.786, 5.554, 1.31]], "O": [[10.413, 10.634, 8.478], [4.467, 2.614, 0.853], [5.793, 8.856, 1.592], [4.656, 0.308, 1.786], [0.246, 7.881, 5.984], [5.306, 0.752, 6.918], [10.976, 10.953, 0.154], [6.358, 3.985, 7.957], [6.209, 8.911, 8.949], [2.071, 0.64, 1.818], [9.258, 10.965, 2.168], [8.859, 1.397, 4.348], [7.593, 10.935, 8.45], [7.013, 6.63, 5.577], [6.877, 0.34, 3.16], [4.257, 4.867, 9.921], [4.413, 3.286, 6.171], [0.87, 8.608, 0.118], [6.591, 2.112, 10.043], [9.64, 6.24, 4.554], [0.01, 5.039, 2.304], [10.305, 10.687, 5.705], [2.738, 4.726, 7.44], [9.013, 3.84, 8.918], [2.59, 2.055, 4.274], [2.359, 7.038, 9.174], [5.495, 8.79, 6.232], [8.862, 1.809, 7.045], [9.801, 3.701, 0.411], [10.932, 2.293, 2.395], [6.948, 9.037, 3.91], [4.542, 0.212, 10.012], [1.313, 4.898, 10.933], [5.2, 6.112, 7.625], [0.237, 2.163, 7.949], [8.082, 6.67, 8.343], [7.704, 10.239, 6.123], [9.496, 8.775, 4.164], [3.89, 2.417, 8.754], [4.508, 10.689, 4.597], [7.346, 4.51, 0.149], [10.234, 6.574, 0.084], [2.72, 1.218, 6.638], [2.598, 6.731, 0.772], [2.082, 9.729, 5.168], [0.106, 4.691, 7.356], [7.551, 7.225, 11.045], [4.043, 9.928, 7.86], [10.65, 3.219, 5.306], [8.071, 1.806, 1.045], [8.689, 9.376, 10.598], [0.565, 9.414, 2.948], [0.88, 2.253, 10.763], [3.098, 7.564, 6.494], [2.351, 3.463, 1.869], [8.436, 4.552, 6.345], [7.649, 6.714, 2.656], [4.93, 2.118, 3.635], [9.386, 1.36, 10.077], [6.887, 10.763, 0.264], [2.98, 9.27, 1.488], [4.721, 5.876, 1.798], [11.035, 7.149, 8.903], [1.887, 0.157, 9.217], [8.863, 3.987, 3.088], [4.784, 7.885, 10.754], [1.244, 5.145, 4.938], [4.156, 8.166, 3.578]], "Sc": [[9.271, 7.534, 9.73], [8.456, 10.559, 4.119], [3.551, 4.753, 0.624]], "Ta": [[4.426, 4.211, 8.193], [0.525, 3.571, 0.974], [9.092, 2.17, 2.728], [0.211, 9.31, 4.908], [8.984, 11.082, 0.329], [4.272, 1.673, 5.354], [0.197, 1.038, 9.453], [1.01, 6.849, 10.546], [10.715, 4.798, 4.15], [8.065, 7.421, 4.238], [3.355, 1.886, 2.438], [5.597, 10.207, 3.061], [3.457, 0.619, 8.314], [5.519, 1.135, 0.116], [1.278, 10.017, 1.368], [6.142, 10.187, 7.396], [8.183, 3.123, 10.451], [4.124, 7.61, 1.506], [6.595, 8.762, 10.868], [9.081, 0.03, 7.261], [7.069, 5.638, 7.235], [3.766, 8.814, 5.307], [9.765, 3.551, 7.17]]}}, "run_times": ["melt and quench on the learned potential PET-MAD-S 1.6 (with VASP's single points, to correct its pressure), 6 runs (98 to 104 atoms): 4,521 to 7,981 s each on 4 vCPUs (Intel Xeon).", "r²SCAN+rVV10 relaxation in VASP, 6 runs (98 to 104 atoms): 3,252 to 10,303 s each on 16 vCPUs (AMD EPYC).", "r²SCAN response to a field in VASP, 4 runs (98 to 104 atoms): 2,107 to 4,803 s each on 16 vCPUs (AMD EPYC, Intel Xeon).", "r²SCAN+rVV10 force constants in VASP, 4 runs (98 to 104 atoms): 781 to 1,592 s each on 16 vCPUs (AMD EPYC, Intel Xeon).", "r²SCAN+rVV10 elastic constants in VASP, 5 runs (98 to 104 atoms): 1,306 to 2,772 s each on 16 vCPUs (AMD EPYC, Intel Xeon).", "HSE06 levels in VASP, 4 runs (98 to 104 atoms): 267 to 652 s each on 16 vCPUs (AMD EPYC, Intel Xeon).", "r²SCAN optical spectrum in VASP, 4 runs (98 to 104 atoms): 747 to 1,289 s each on 16 vCPUs (AMD EPYC, Intel Xeon).", "r²SCAN+rVV10 elastic constants in VASP, with no result: 1,381 s on 16 vCPUs (Intel Xeon)."]}